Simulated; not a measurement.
{"formula": "CuGeO3", "space_group": "Pmma", "property": "magnetic ground state among collinear orders", "method": {"name": "r²SCAN+U (U = 3 eV on Cu)", "program": "dft", "known_error": "It can choose the wrong order, or give one to a crystal that really has none, and on three antiferromagnets of divalent Cu in our tests, r²SCAN with a U made the strongest coupling 1.3 to 1.9 times the measured one. Its competing phases and elements may have used any of our builds. Put on one zero, their energies agreed within 0.13 meV per atom in nine of ten, but about one magnetic run in fifty ended in another state."}, "notes": ["The moments are spins alone, and a site's is that within a sphere whose radius is about 0.4 of its atom's shortest bond.", "In our tests on ten oxides and oxychlorides of divalent Cu, the gap in r²SCAN with a U missed measured ones by 0.4 eV on average, and was from 1.0 too narrow to 0.4 too wide."], "caution": "Some of these results are doubtful; see the notes after them.", "structure": {"cell": {"a": 8.473, "b": 2.949, "c": 4.831}, "sites": [["Cu", "2a", 0, 0, 0], ["Ge", "2f", 0.25, 0.5, 0.4248], ["O", "2e", 0.25, 0, 0.6311], ["O", "4j", 0.0818, 0.5, 0.2168]], "relaxed_in": "r²SCAN+U (U = 3 eV on Cu)", "starting_structure": "a calculated one from the Open Quantum Materials Database"}, "values": {"magnetic_order": "antiferromagnetic", "kind_of_order_is_decided_in_this_method": true, "net_moment_μB_per_formula_unit": 0.0, "site_moments_μB": {"Cu": [0.73, -0.73]}, "list_of_orders": [{"order": "the ground state's order (spins opposed in all of the Cu–Cu pairs at 2.94 Å, all at 4.22 Å and none at 4.85 Å)", "energy_meV_per_magnetic_atom": -14.5}, {"order": "spins opposed in all of the Cu–Cu pairs at 2.94 Å, all at 4.22 Å and all at 4.85 Å", "energy_meV_per_magnetic_atom": -14.2}, {"order": "spins opposed in all of the Cu–Cu pairs at 2.94 Å, half at 4.22 Å and all at 4.85 Å", "energy_meV_per_magnetic_atom": -13.6}, {"order": "spins opposed in all of the Cu–Cu pairs at 2.94 Å, half at 4.22 Å and none at 4.85 Å", "energy_meV_per_magnetic_atom": -13.5}, {"order": "parallel spins", "energy_meV_per_magnetic_atom": 0}]}, "measured": ["Measurements find no magnetic order, by magnetic susceptibility, on a single crystal (with a spin-Peierls singlet ground state; Chen et al., Nature Communications, 2021)."], "ground_state": {"method": "r²SCAN+U", "program": "dft", "energy_above_hull_meV_per_atom": 19}, "notes_on_the_results": {"notes": ["By their coarse meshes of k-points, the list's energies can be several meV off.", "The crystal's relaxation began in space group P2_1/c with 20 atoms in the primitive cell, and ended within 0.03 Å of the higher symmetry of space group Pmma.", "Spins are opposed in all of the Cu–Cu pairs at 2.95 Å and in all at 4.24 Å. The spins form alternating (210) layers, 2.4 Å apart.", "This is the lowest state found from 25 collinear starts. The list's distances and energies, per Cu, are from rougher runs with fewer k-points, on the structure relaxed from parallel spins. With the two compared states relaxed and with the full k-points, this state lies 15.3 meV per Cu below parallel spins. The list leaves out further states, from −13.0 up.", "The electrons with a U may settle in several states, and this is the lowest that a search found in this cell."]}}